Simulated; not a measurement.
{"formula": "Mg3Pd12Bi", "space_group": "P4/mmm", "property": "electric field gradients and quadrupole couplings", "method": {"name": "r²SCAN", "program": "our DFT code", "known_error": "In our tests on 74 crystals, 83 quadrupole couplings of various elements lay typically 10% from the measured ones, and within 25% four times in five, though small ones can be far off."}, "notes": ["The gradients are for atoms at rest. Vzz is the tensor's principal value of largest size. A coupling is the size of eQVzz/h, for the isotope's tabulated quadrupole moment Q (Stone, IAEA, INDC(NDS)-0833, 2021, and for Bi arXiv:2503.19488). A site's number counts its element's sites in the structure's order. The gradients are calculated with harder PAW data than usual, which can change the gradients at elements other than Bi by about a tenth.", "Spin–orbit coupling is left out, which can move the gradients at and beside Bi. In our tests it moved some heavy elements' by next to nothing, and Bi's in Bi₂Se₃ by over half."], "caution": "Some of these results are doubtful; see the notes after them.", "structure": {"cell": {"a": 3.998, "c": 15.701}, "sites": [["Mg", "1a", 0, 0, 0], ["Mg", "2g", 0, 0, 0.2431], ["Pd", "1c", 0.5, 0.5, 0], ["Pd", "1d", 0.5, 0.5, 0.5], ["Pd", "2h", 0.5, 0.5, 0.2435], ["Pd", "4i", 0, 0.5, 0.1214], ["Pd", "4i", 0, 0.5, 0.3664], ["Bi", "1b", 0, 0, 0.5]], "relaxed_in": "r²SCAN", "starting_structure": "a calculated one from the Alexandria database"}, "values": {"sites": {"Mg1": {"Vzz_1e21_V_per_m2": 0.0}, "Mg2": {"Vzz_1e21_V_per_m2": 0.04, "asymmetry": 0.0, "isotope": "25Mg", "quadrupole_coupling_size_MHz": 0.207, "highest_NQR_line_MHz": 0.062}, "Pd1": {"Vzz_1e21_V_per_m2": -2.93, "asymmetry": 0.0, "isotope": "105Pd", "quadrupole_coupling_size_MHz": 46.8, "highest_NQR_line_MHz": 14.0}, "Pd2": {"Vzz_1e21_V_per_m2": -8.18, "asymmetry": 0.0, "isotope": "105Pd", "quadrupole_coupling_size_MHz": 131, "highest_NQR_line_MHz": 39.2}, "Pd3": {"Vzz_1e21_V_per_m2": -2.95, "asymmetry": 0.0, "isotope": "105Pd", "quadrupole_coupling_size_MHz": 47.1, "highest_NQR_line_MHz": 14.1}, "Pd4": {"Vzz_1e21_V_per_m2": -4.5, "asymmetry": 0.26, "isotope": "105Pd", "quadrupole_coupling_size_MHz": 71.8, "highest_NQR_line_MHz": 21.2}, "Pd5": {"Vzz_1e21_V_per_m2": -6.12, "asymmetry": 0.13, "isotope": "105Pd", "quadrupole_coupling_size_MHz": 97.7, "highest_NQR_line_MHz": 29.2}, "Bi": {"Vzz_1e21_V_per_m2": 6.01, "asymmetry": 0.0, "Vzz_axis": "along c", "isotope": "209Bi", "quadrupole_coupling_size_MHz": 61.3, "highest_NQR_line_MHz": 10.2}}}, "ground_state": {"method": "r²SCAN", "program": "our DFT code", "energy_above_hull_meV_per_atom": 9, "magnetic_order": "none"}, "notes_on_the_results": {"notes": ["By Löwdin's projections, Bi's p orbital along the axis of Vzz holds 1.00 electrons, and the two across it 1.00 each on average. These counts move charge from anions to cations, so they compare only between sites with like neighbours, and to about 0.03 electron. In our tests an imbalance of under 0.2 electron followed the gradient poorly.", "At Mg1, Vzz is under 0.005 in size, and is counted as zero.", "The gradient at Pd1, Pd2, Pd3, Pd4 and Pd5 is what is left of large parts that cancel. In our repeats of gradients over 0.3 × 10²¹ V/m² that passed our other checks, our DFT code's and VASP's sizes differed by over a quarter at 3 of 36 sites of Pd and 12 of 55 of Pt.", "At Mg2, Pd1, Pd2, Pd3, Pd4 and Pd5, a coarser mesh of k-points may change the gradient by up to a quarter, or by 0.04 × 10²¹ V/m² where it is small."]}, "run_times": {"this_property": ["Our DFT code, r²SCAN single point with electric field gradients (16 atoms, 726 k-points, 800 eV cutoff): 23 s on 16 vCPUs (AMD EPYC).", "Our DFT code, r²SCAN single point with electric field gradients (16 atoms, 392 k-points, 800 eV cutoff): 86 s on 4 vCPUs (AMD EPYC).", "Our DFT code, r²SCAN single point (16 atoms, 864 k-points): 28 s on 16 vCPUs (AMD EPYC).", "Together these used 19 vCPU-minutes."]}}